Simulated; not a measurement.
{"step": "COH* → CO* + H*", "face": "Rh(100)", "about": "Part of a network of reactions for the thermal atomic layer deposition of Rh on itself. The slab was cut from the crystal at rev-vdW-DF2's lattice (a = 3.811 Å), and is 7.6 Å thick, with its lowest 60% of atoms held. In rev-vdW-DF2 its surface energy is 14% above that of the lowest face that was tried, (111). In rev-vdW-DF2's tests of this slab with Cl, CO and an adatom, a finer k-mesh than the energies' moved an energy of adsorption by up to 0.01 eV (0.6%), a wider cell (where the site was the same) by 0.007 eV (0.4%), and more held layers by 0.02 eV (1.1%), where the percentages are of those energies' mean size.", "method": "Plane-wave PAW DFT in our DFT code. rev-vdW-DF2 made the structures and vibrations, from starts that learned potentials proposed, and r²SCAN+rVV10, optB88-vdW and RPBE are single points on those structures. optB88-vdW is close kin to rev-vdW-DF2, so their agreement shows little, and RPBE has no dispersion, so it binds large fragments too weakly. A star marks what is adsorbed. Each fragment is alone in its cell on a clean face, where a film that grows is crowded and rough. Energies are electronic, with no zero-point energy unless they say so. The slab is Rh80, with its lowest 48 atoms held, in a cell of 1.16 nm² by 25 Å, with a dipole correction. Its k-mesh is 2×2 shifted for structures and 3×3 for energies, which are extrapolated from a Gaussian smearing of 0.2 eV. Each energy had a search for lower electronic states. rev-vdW-DF2's also tested for a magnet, and the other methods have spin only where it found one. Wavenumbers are with the slab held still, so by the reduced mass the stretch of a bond to one of its atoms is too low, by up to about half where that atom is much the lighter. Reactants and products are each at their lowest found, and apart, from runs that aren't among those timed here. Atoms count as bonded within 1.22 times the sum of their covalent radii plus 0.1 Å, and hollows of different stacking aren't told apart.", "search": "The learned potential PET-MAD began 18 scans and 40 guesses with the bonds half made, and refined the lowest, which it also tried at 24 other places. Another learned potential climbed from 32 copies of the lowest tops. DFT tried 3 of the lowest paths, and a lower one may exist. Moves between sites and conformers are taken to be faster than the step. One calculator jumped between all these structures, which is the likely cause of any warning on its trajectory's energy.", "known_errors": ["Against 15 barriers of small molecules on Ru, Rh, Ir and NiAl, derived from measurements (three are those of functionals that match molecular beams, one of them RPBE), the mean absolute error was 0.41 eV (46% of the mean size) in rev-vdW-DF2, 0.50 (55%) in r²SCAN+rVV10, 0.35 (39%) in optB88-vdW and 0.16 (18%) in RPBE. On average rev-vdW-DF2 put the 7 from the gas 0.56 eV (77%) too low, the 5 splittings on the surface 0.29 eV (31%) too low and the 3 recombinations 0.28 eV (22%) too high. In rev-vdW-DF2, 29 differences between them of over 0.2 eV (0.87 on average) were 58% off, and 86% had the right sign. So rev-vdW-DF2 missed our pass mark (0.2 eV and 25%, with differences under 50% off and 85% right in sign). RPBE met it. Trends between faces are barely tested. No measured case had a halogen, a precursor or a large ligand, or was on Mo or a silicide.", "A random 162 steps were searched again on PET-MAD alone, about three times as hard and from another seed. In rev-vdW-DF2 its top was over 0.1 eV lower (about 14% of a typical barrier) in 24, and that much higher in 11. Only 10 of the lower ones were converged saddles that lead to the products, and those were at most 0.5 eV lower.", "As a test of the program alone, VASP made r²SCAN+rVV10 single points on the same structures for 1099 steps of smaller fragments without spin. Its barriers differed from our DFT code's by a mean 0.004 eV (0.6% of their mean size), and by at most 0.03."], "outcome": "The top is a saddle that was converged on DFT's forces, with a negative curvature along its mode. DFT relaxations from its two sides gave the structures before and after it. Those could stop at 0.05 eV/Å, so either may be a shelf and no true minimum.", "top_above_the_reactants_eV": {"rev-vdW-DF2": 0.95, "r²SCAN+rVV10": 1.03, "optB88-vdW": 0.97, "RPBE": 1.01, "range": "0.08 eV, 8% of their mean size (0.08 eV without RPBE)"}, "reaction_energy_eV": {"rev-vdW-DF2": -0.64, "r²SCAN+rVV10": -0.69, "optB88-vdW": -0.73, "RPBE": -0.74, "range": "0.10 eV, 14% of their mean size (0.09 eV without RPBE)", "signs": "agree"}, "rates": {"about": "By transition-state theory, at kT/h over the highest in free energy of the top and the two sides, with no tunnelling, diffusion or count of equivalent paths. Where two fragments meet, a constant is per site, and is to be multiplied by both coverages. The adsorbate's atoms vibrate harmonically on a rigid slab, with imaginary modes and those under 50 cm⁻¹ raised to that, which understates the entropy of what is loosely bound.", "°C": [200, 300, 400], "forward": {"rev-vdW-DF2_zero_point_change_to_the_top_eV": -0.17, "rev-vdW-DF2_prefactor_over_the_top_at_300_°C_per_s": "1.9e+12", "log10_rate_constant_per_s": {"rev-vdW-DF2": [3.9, 5.4, 6.4], "r²SCAN+rVV10": [3.1, 4.7, 5.9], "optB88-vdW": [3.6, 5.2, 6.3], "RPBE": [3.2, 4.8, 6.0], "range": [0.8, 0.7, 0.5], "range_without_RPBE": [0.8, 0.7, 0.5]}}, "backward": {"rev-vdW-DF2_zero_point_change_to_the_top_eV": -0.06, "rev-vdW-DF2_prefactor_over_the_top_at_300_°C_per_s": "2.4e+12", "log10_rate_constant_per_s": {"rev-vdW-DF2": [-3.9, -1.0, 1.0], "r²SCAN+rVV10": [-5.2, -2.1, 0.0], "optB88-vdW": [-5.1, -2.0, 0.2], "RPBE": [-5.7, -2.5, -0.2], "range": [1.8, 1.5, 1.2], "range_without_RPBE": [1.3, 1.1, 1.0]}}}, "in_rev-vdW-DF2": {"apart": {"COH*": "C to 4 Rh", "CO*": "C to 2 Rh", "H*": "H to 2 Rh"}, "along_the_path": {"before": {"eV_against_the_top_on_the_structures_mesh": -0.95, "parting_O2–H3_Å": 0.98, "bonded": "C to 4 Rh"}, "top": {"eV_against_the_top_on_the_structures_mesh": 0.0, "parting_O2–H3_Å": 1.36, "bonded": "C to 4 Rh; H to 1 Rh"}, "after": {"eV_against_the_top_on_the_structures_mesh": -1.47, "parting_O2–H3_Å": 3.36, "bonded": "C to 4 Rh; H to 2 Rh"}}, "at_the_top": {"bonds_to_the_slab_Å": {"C1–Rh(s)": [2.09, 2.15, 2.15, 2.17], "H3–Rh(s)": [1.77]}, "own_bonds_Å": {"C1–O2": 1.28}, "bader_charge_e": -0.32, "bader_charges_e": {"C1": 0.39, "O2": -0.97, "H3": 0.27}, "work_function_eV": {"clean": 5.37, "with_it": 5.53}, "d_band_centre_of_the_bonded_atoms_when_clean_eV": -1.69, "largest_move_of_a_slab_atom_Å": 0.08, "wavenumbers_cm-1": "1504i 147 215 280 318 387 517 1284 1371", "structure_Å": "C1 0.00 0.00 1.03; O2 -0.29 -0.29 2.25; H3 -1.20 -1.21 1.82; Rh(s) -1.37 -1.37 0.07; Rh(s) -1.36 1.33 0.04; Rh(s) 1.33 -1.36 0.04; Rh(s) 1.31 1.31 0.08"}}, "run_times": ["a search for a fragment's poses with the learned potential PET-MAD (83 atoms): 168 s on 16 vCPUs (Intel Xeon).", "a search for a step's saddles with the learned potential PET-MAD (83 atoms): 1,508 s on 16 vCPUs (Intel Xeon).", "rev-vdW-DF2 search for a saddle and its ends in our DFT code, with the learned potential PET-MAD choosing the steps (83 atoms): 1,689 s on 16 vCPUs (Intel Xeon).", "rev-vdW-DF2 relaxation of a slab in our DFT code (80 atoms): 67 s on 16 vCPUs (Intel Xeon).", "rev-vdW-DF2 single point on a slab in our DFT code, with a search for lower electronic states, 3 runs (80 to 83 atoms): 36 to 509 s each on 16 vCPUs (AMD EPYC).", "r²SCAN+rVV10 single point on a slab in our DFT code, with a search for lower electronic states, 2 runs (80 to 83 atoms): 157 to 341 s each on 16 vCPUs (AMD EPYC).", "optB88-vdW single point on a slab in our DFT code, with a search for lower electronic states, 2 runs (80 to 83 atoms): 129 to 154 s each on 16 vCPUs (Intel Xeon).", "RPBE single point on a slab in our DFT code, with a search for lower electronic states, 2 runs (80 to 83 atoms): 56 to 153 s each on 16 vCPUs (AMD EPYC, Intel Xeon).", "searches for saddles and their ends with a learned potential, and not DFT (83 atoms): 17 s on one shared H100.", "rev-vdW-DF2 force constants of an adsorbate by finite differences in our DFT code (83 atoms): 518 s on 16 vCPUs (Intel Xeon)."]}